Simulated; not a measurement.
{"formula": "Ca2Al(OH)6I·2H2O", "space_group": "P1", "property": "effective masses", "method": {"name": "r²SCAN+rVV10 without spin–orbit coupling or phonons, as the bare bands' conductivity masses, averaged over each edge's carriers at 300 K", "program": "The DFT code and BoltzTraP2 26.3.1", "known_error": "We have no test on bands as narrow as its holes', whose masses depend strongly on the functional, and whose real carriers often hop as small polarons, while in our tests the electrons' masses of 12 semiconductors were 8% off HSE06's."}, "notes": ["A carrier's mass is the harmonic mean over directions.", "The distance to the next band is the least at one k-point, among the states within 0.1 eV of the edge.", "Spin–orbit coupling on its heavy atoms can change the masses markedly.", "Coordinates of k are in the reciprocal axes of the conventional cell.", "The remaining notes are on the crystal's structure and ground state.", "The gap in r²SCAN+rVV10 is typically 20 to 30% too narrow, by our tests.", "With spin–orbit coupling a gap in r²SCAN+rVV10 is usually too narrow, so it needn't be nearer the real one than the gap without."], "values": {"electron_mass_mₑ": 0.48, "electron_masses_by_direction_mₑ": {"at 21° from the normal to the ac plane": 0.41, "at 6° from a": 0.45, "at 2° from the normal to the ab plane": 0.61}, "electron_mass_within_layers_mₑ": 0.43, "electron_density_of_states_mass_mₑ": 0.47, "effective_density_of_conduction_states_at_300_K_per_cm3": 8.2e+18, "conduction_bottom_at": "Γ", "distance_to_the_next_conduction_band_eV": 2.2, "hole_mass_mₑ": 8.8, "hole_masses_by_direction_mₑ": {"at 3° from a": 4.1, "at 14° from the normal to the ac plane": 14, "at 5° from the normal to the ab plane": 37}, "hole_mass_within_layers_mₑ": 6.4, "hole_density_of_states_mass_mₑ": 9.1, "effective_density_of_valence_states_at_300_K_per_cm3": 6.9e+20, "valence_top_at": "zone-boundary point k = (0, 0.5, −0.5)", "distance_to_the_next_valence_band_eV": 0.02}, "structure": {"cell": {"a": 5.706, "b": 5.743, "c": 9.206, "alpha": 106.55, "beta": 89.55, "gamma": 119.63}, "sites": [["Ca", "1a", 0, 0, 0], ["Ca", "1a", 0.3728, 0.745, 0.1287], ["Al", "1a", 0.687, 0.3732, 0.0645], ["O", "1a", 0.4049, -0.0017, 0.9493], ["O", "1a", 0.4101, 0.3839, 0.1785], ["O", "1a", 0.4767, 0.9119, 0.4055], ["O", "1a", 0.5976, 0.5547, 0.9494], ["O", "1a", 0.7752, 0.1911, 0.1794], ["O", "1a", 0.9193, 0.8167, 0.7231], ["O", "1a", 0.9639, 0.3632, 0.9501], ["O", "1a", 0.9684, 0.749, 0.1799], ["H", "1a", -0.0042, 0.9468, 0.6644], ["H", "1a", 0.4105, 0.9093, 0.8447], ["H", "1a", 0.4104, 0.7744, 0.46], ["H", "1a", 0.4113, 0.3697, 0.2802], ["H", "1a", 0.4389, 0.0573, 0.4627], ["H", "1a", 0.4905, 0.4473, 0.8485], ["H", "1a", 0.7344, 0.677, 0.6695], ["H", "1a", 0.8698, 0.29, 0.2834], ["H", "1a", 0.9495, 0.8362, 0.2818], ["H", "1a", 0.9585, 0.3746, 0.848], ["I", "1a", 0.2256, 0.3639, 0.5642]], "relaxed_in": "r²SCAN+rVV10", "starting_structure": "a calculated one from the Alexandria database"}, "ground_state": {"method": "r²SCAN+rVV10", "program": "dft", "energy_above_hull_meV_per_atom": 0, "magnetic_order": "none"}, "run_times": {"this_property": ["r²SCAN+rVV10 single point with band energies, 5 runs (22 atoms, 48 k-points): from 19 s (bands at 251 k-points) to 21 s (bands at 114 k-points) on 16 vCPUs, summing to 99 s.", "BoltzTraP2, band interpolation and Boltzmann transport (22 atoms, 7 bands, 636 irreducible k-points): 8 s on 4 vCPUs (AMD EPYC).", "Together these used 27 vCPU-minutes."]}}